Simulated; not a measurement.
{"defect": "a vacancy of O", "passivant": "N", "place": "1.1 Å into the amorphous Al₂O₃ from interface 1, β-Ga₂O₃(-201) under amorphous Al₂O₃", "stack": "amorphous Al₂O₃ on β-Ga₂O₃(-201)", "series": ["the passivants of one O vacancy (at O253, a vacancy of O) in a stack of amorphous Al₂O₃ on β-Ga₂O₃(-201), by the passivant"], "model": "The clean cell has 270 atoms and is 10.6 × 10.6 Å in the plane. It repeats 14 Å of β-Ga₂O₃ and 11 Å of amorphous Al₂O₃, with no vacuum. The periodic stack has 14 Å of β-Ga₂O₃(-201), at its own lattice, and 11 Å of amorphous Al₂O₃, with two abrupt interfaces and no hydrogen. The glass was melted and quenched between the crystal's faces, with springs to keep the crystal whole, on the learned potential NEP89, and then annealed on the learned potential PET-MAD, while a restraint kept the layers from polarising along the normal. This one was chosen from 8 that r²SCAN relaxed, by their energies, gaps, built-in fields and odd coordinations. r²SCAN aged it by keeping whichever of 350 local disturbances lowered it, and relaxed its atoms and its period. It keeps a mean in-plane tension of 4 GPa, the interfaces' own included. It is one model of many possible local structures. The Al₂O₃ has partly ordered, following the crystal, with its O in five planes, so it is no true glass, though its band edges are taken as the glass's.", "method": "Plane-wave PAW DFT in our DFT code, with waves that fade out about a cutoff of 510 eV and end at 561, the one k-point (¼, ¼, ¼) and 0.01 eV of Gaussian smearing. The meta-GGA r²SCAN and the screened hybrid HSE06 each relaxed all the atoms, at a fixed lattice. The learned potential PET-MAD, which knows no charge, relaxed 52 starts of the bare defect and 50 with the passivant, and proposed their forms. Rough neutral single points, and then the relaxed states' orbitals, suggested which charges could be stable with the Fermi level between about 0.0 and 5.8 eV on HSE06's scale below. No charge past ±4 was tried, nor past ±2 in a cell that differs from the clean one only by an O atom or an added H. This case is an exception, as its search went on to +5. r²SCAN relaxed the likeliest forms, and any that were built by rule, with the charge +2, +1 or 0 when bare and +5, +4, +3, +2, +1, 0 or −1 with the passivant. In each charge that the bare defect or the passivated one held, it also relaxed any new form among the lowest two that another learned potential found from those forms and 32 or more distortions. For the bare and the passivated defect that search had two rounds, whose starts and forms are counted together, repeats included. The second had more and other distortions, and handed up to twice as many forms to r²SCAN. There were also starts with the guest bonded to nearby O atoms, as nitrite, sulfite or selenite, and with any H of its own as a proton beside it. In the end, in the model of the images, one Gaussian and its dipole were replaced, unless that gave a lower energy, by three Gaussian charges of either sign, at the defect's centre and 4 Å above and below it, which add up to its own and are fitted to the far atoms' potential. The forms were then ranked again. HSE06 relaxed the lowest of them, and further starts. Each charge's lowest state was then solved again with a free spin and a search for lower electronic states. A charge counts only if it stays at the defect, and its periodic images are removed by this study's own solution of Komsa and Pasquarello's model for layered dielectrics. The single points are only of the charges that HSE06 holds. So small a cell can't show a shallow level. A layer's band edges are calculated apart, in the same functional on a k-mesh, and lined up by the potential at its inner atoms. They are the bulk material's, and lack a thin layer's confinement, though a monolayer's are those of the lone sheet. A crystal's have r²SCAN's shift from spin–orbit coupling, which nothing else has, and a glass's lie in the tails of its bands. No energy has vibrations or temperature.", "known_errors": "Against 10 measured activation energies of H₂'s reaction with dangling bonds and of the H's loss, with zero-point terms, HSE06 was 0.35 eV off on average (16% of their size). That missed our marks, but beat predicting no change between like cases. The others' mean misses were: HISS 0.36 eV (17%), r²SCAN 0.39 eV (18%). At the Si and Ge of a channel, its barriers counted from H₂ in the gas were on average 0.33 eV too low (21%), and its energies to free an H atom 0.48 eV too high (18%). Some of the measured barriers count from H₂ dissolved in the oxide, which could move that first error by 0.1 eV (6%) either way. Those are all in Si, SiGe, SiC or SiO₂, and no other material's, passivant's or step's energy was checked. r²SCAN's anharmonic X–H stretches were on average 2.6% from 12 measured ones, some of them on free surfaces. That failed our check, as it did no better between like cases than predicting no change. Against 10 measured levels of dangling bonds at Si and SiC under SiO₂, HSE06 was 0.58 eV off on average (28% of the gap). That failed our check, as it did no better between like cases than predicting no change. On Si its +1/0 levels were on average 0.31 eV too low (28%), and its 0/−1 levels 0.13 eV too high (12%). On SiC those of a C adatom over a second-layer C, which may not be the measured centre, were 2.01 eV too high (62%). Against 46 measured levels of main-group defects in bulk crystals, placed in the middle of such stacks' channels, HSE06 gave a value for 43, and was 0.13 eV off on average (7% of the gap). That missed our marks, but beat predicting no change between like cases. Against 24 measured levels of transition metals placed likewise, HSE06 was 0.18 eV off on average (13% of the gap). That passed our check. Against 9 measured levels in insulators, which are less surely assigned, HSE06 gave a value for 7, and was 0.54 eV off on average (8% of the insulator's calculated gap), mostly too low. That missed our marks, but beat predicting no change between like cases. Against 36 measured valence offsets at insulators, HSE06 was 0.73 eV off on average (36% of their size), mostly too low. That missed our marks, but beat predicting no change between like cases. HSE06's isotropic hyperfine couplings were a median of 22% from 9 measured ones. That missed our marks, but beat predicting no change between like cases. This stack's HSE06 barrier for holes from β-Ga₂O₃ into amorphous Al₂O₃, as a mean over its interfaces, is 0.77 eV (14% of the latter layer's calculated gap) under the median of 3 laboratories' measurements, which span 0.8 eV. A 4×4 k-mesh moved r²SCAN's formation energies of seven defects by up to 0.03 eV (about 1%) in a stack on Si that is 12 Å wide, and a Si vacancy's by 0.18 eV (about 5%) in one of 11 Å. The search for forms had one round unless the method says two, and it can miss a lower one, above all in a glass. After one round, a harder search put some charge over 0.1 eV lower in r²SCAN in 18 of 70 random defects, by 0.55 eV on average (19% of those formation energies) and up to 1.3. After two, a third round did so in 8 of 50 others, by 0.47 eV on average (23% of those formation energies) and up to 1.0. A state with fewer than two unpaired electrons had our DFT code's light search for lower electronic states, and its standard one lowered none of 180 such states. In 139 defects, VASP's r²SCAN levels on the same structures differed by 0.02 eV on average (0.8% of the first layer's HSE06 gap). In 73 cases drawn at random, a wider search from another seed found a passivated form over 0.1 eV lower in r²SCAN for 21, by up to 3.44 eV (74% of its binding energy). In 69 cases, VASP's r²SCAN binding energy on the same structures differed by 0.03 eV on average (0.5%).", "notes": ["In HSE06 the valence band of amorphous Al₂O₃ reaches into the gap of β-Ga₂O₃, to 0.68 eV, so a level or a Fermi level under that lies in that band.", "Bare: No vacancy was annealed. An ionic glass can close up around an ionised one, so charge +2 may reach lower forms, which would raise its levels. In two bulk cells of amorphous IGZO, anneals gained 0.5 to 0.9 eV, though much of that may have been the glass's own ageing.", "Bare: The defect may have further levels in its own layer's wider gap, since a charge whose orbital lies in the bands of β-Ga₂O₃ can't be kept on it here.", "With the passivant: In r²SCAN the search found a lower electronic state for charge +3, whose energy is given without a relaxation of its own.", "With the passivant: In HSE06 these atoms have left their sites in the clean stack, by up to 1.6 Å: in charge +5, +3 and +2, O211; in charge +4, N271 and O211. The energies and levels of such a charge include that rearrangement.", "With the passivant: The defect may have further levels in its own layer's wider gap, since a charge whose orbital lies in the bands of β-Ga₂O₃ can't be kept on it here.", "With the passivant: A level within about 1 eV of an edge of amorphous Al₂O₃ may be that of a carrier which the glass traps by itself, beside the defect."], "conventions": "Edges, levels and orbitals count from each functional's own valence edge of β-Ga₂O₃, where that layer comes nearest to the bare defect. A built-in field makes that edge vary with depth, which moves any energy that changes the charge. A binding energy is what it takes to remove the passivant, and a reaction energy is negative where passivation gives energy off. An energy at an edge or at mid-gap has the Fermi level there in β-Ga₂O₃, and each defect in its lowest held charge. Atoms keep their numbers in the clean stack, added ones follow those, and z runs across the layers. Each near atom is at its periodic image nearest the defect, so a bond may cross the cell's edge. An IAO charge is an atom's charge in our DFT code's intrinsic atomic orbitals.", "band_edges_eV": {"HSE06": {"β-Ga₂O₃": {"valence": 0.0, "conduction": 4.19}, "amorphous Al₂O₃": {"valence": 0.68, "conduction": 6.12}}, "HISS": {"β-Ga₂O₃": {"valence": 0.0, "conduction": 5.35}, "amorphous Al₂O₃": {"valence": 0.74, "conduction": 7.25}}, "TASK": {"β-Ga₂O₃": {"valence": 0.0, "conduction": 4.22}, "amorphous Al₂O₃": {"valence": 0.73, "conduction": 6.85}}, "r²SCAN": {"β-Ga₂O₃": {"valence": 0.0, "conduction": 3.02}, "amorphous Al₂O₃": {"valence": 0.67, "conduction": 5.04}}, "G₀W₀ from HSE06, in the bulk crystal, on HSE06's scale, with no like correction to the defect's levels": {"known_error": "G₀W₀'s edges aren't shown to be better than the hybrids'. It has no vertex terms or vibrations, its gap of Si is 1.41 eV, or 26% over the 1.12 measured at room temperature, and a start from r²SCAN made seven crystals' gaps 6 to 15% narrower.", "β-Ga₂O₃": {"valence": -1.09, "conduction": 4.38}}}, "binding_energy_eV": {"against a free N atom": {"with both in charge +2": {"HSE06": 3.12, "HISS": 3.15, "r²SCAN": 3.07}, "with both in charge +1": {"HSE06": 5.02, "HISS": 5.01, "r²SCAN": 5.0}, "with both in charge 0": {"HSE06": 6.53, "HISS": 6.71, "r²SCAN": 6.79}, "at the valence edge": {"HSE06": 5.31, "HISS": 7.01, "r²SCAN": 3.07}, "at mid-gap": {"HSE06": 3.62, "HISS": 3.42, "r²SCAN": 4.45}, "at the conduction edge": {"HSE06": 7.66, "HISS": 8.22, "r²SCAN": 7.54}}}, "reaction_energy_at_mid-gap_eV": {"from NH₃, giving off 3/2 H₂": {"HSE06": 2.4, "HISS": 2.5}}, "effect on the gap of β-Ga₂O₃": {"bare, it has a deep level in the gap; with the passivant, it has a deep level in the gap, though the search didn't reach charge +7, which may be lower": ["HSE06", "HISS", "TASK", "r²SCAN"]}, "lowest_held_charges_as_the_Fermi_level_rises_through_that_gap": {"bare": {"HSE06": ["+2", "0"], "HISS": ["+2", "0"], "TASK": ["+2", "0"], "r²SCAN": ["+2", "0"]}, "passivated": {"HSE06": ["+5", "+2", "0", "−1"], "HISS": ["+5", "+2", "0", "−1"], "TASK": ["+2", "0", "−1"], "r²SCAN": ["+2", "0", "−1"]}}, "charge_transition_levels_eV": {"bare": {"+2/+1, which are never the lowest together in HSE06": {"HSE06": 3.79, "HISS": 4.53, "TASK": 3.33, "r²SCAN": 2.83}, "+2/0": {"HSE06": 3.55, "HISS": 4.32, "TASK": 3.05, "r²SCAN": 2.68}, "+1/0, which are never the lowest together in HSE06": {"HSE06": 3.32, "HISS": 4.12, "TASK": 2.77, "r²SCAN": 2.52}}, "passivated": {"+5/+2": {"HSE06": 0.73, "HISS": 1.29, "TASK": -0.16, "r²SCAN": -0.27}, "+4/+3, which are never the lowest together in HSE06": {"HSE06": 0.39, "HISS": 0.87, "TASK": -0.32, "r²SCAN": -0.76}, "+3/+2, which are never the lowest together in HSE06": {"HSE06": 0.58, "HISS": 1.05, "TASK": -0.2, "r²SCAN": -0.15}, "+2/+1, which are never the lowest together in HSE06": {"HSE06": 1.89, "HISS": 2.67, "TASK": 0.72, "r²SCAN": 0.9}, "+2/0": {"HSE06": 1.85, "HISS": 2.54, "TASK": 0.67, "r²SCAN": 0.82}, "+1/0, which are never the lowest together in HSE06": {"HSE06": 1.81, "HISS": 2.41, "TASK": 0.62, "r²SCAN": 0.73}, "0/−1": {"HSE06": 3.06, "HISS": 3.84, "TASK": 2.36, "r²SCAN": 2.27}}}, "agreement_of_the_functionals": {"spread_of_the_binding_energy_at_mid-gap": "1.03 eV, or 28% of HSE06's binding energy", "all_give_the_reaction_with_the_elements_one_sign": true}, "bare_at_mid-gap_in_HSE06": [{"charge": "+2", "net_spin_moment_mu_B": 0, "atoms": [{"atom": "Al161", "bonds_angstrom": {"O221": 1.735, "O125": 1.75, "O256": 1.785, "O136": 2.0}, "bond_angles_degrees": [87.0, 95.9, 105.4, 110.5, 127.8, 131.5], "iao_charge": 1.33, "iao_charge_in_the_clean_stack": 1.34}, {"atom": "Al153", "bonds_angstrom": {"O255": 1.762, "O201": 1.804, "O121": 1.816, "O211": 1.877}, "bond_angles_degrees": [93.5, 102.1, 102.7, 108.8, 111.3, 136.4], "iao_charge": 1.34, "iao_charge_in_the_clean_stack": 1.34}, {"atom": "Al181", "bonds_angstrom": {"O210": 1.821, "O240": 1.826, "O250": 1.839, "O211": 1.86}, "bond_angles_degrees": [85.6, 89.3, 100.3, 104.8, 125.4, 139.7], "iao_charge": 1.35, "iao_charge_in_the_clean_stack": 1.28}, {"atom": "Al152", "bonds_angstrom": {"O255": 1.813, "O261": 1.813, "O266": 1.827, "O217": 1.906, "O233": 2.037}, "iao_charge": 1.31, "iao_charge_in_the_clean_stack": 1.26}, {"atom": "O211", "bonds_angstrom": {"Al181": 1.86, "Al153": 1.877, "Al162": 2.033}, "bond_angles_degrees": [108.6, 120.3, 131.0], "iao_charge": -0.86, "iao_charge_in_the_clean_stack": -0.87}], "distances_across_the_defect_angstrom": {"Al153–Al181": 3.4, "Al161–Al153": 3.91, "Al161–Al181": 4.2}, "new_bonds_angstrom": {"O136–Al161": 2.0, "Al153–O211": 1.88}, "broken_bonds_angstrom": {"Al152–O211": 2.93}, "largest_move_of_a_host_atom_angstrom": {"within 5 Å": 1.31, "beyond": 0.15}, "included_correction_for_periodic_images_eV": 0.35}], "passivated_in_HSE06": [{"charge": "+5", "net_spin_moment_mu_B": 0, "atoms": [{"atom": "N271", "bonds_angstrom": {"O211": 1.225, "O201": 1.235, "Al161": 2.072}, "bond_angles_degrees": [111.7, 116.8, 131.4], "iao_charge": 0.39}, {"atom": "Ga47", "bonds_angstrom": {"O103": 1.861, "O105": 1.887, "O145": 1.947, "O112": 1.994, "O121": 2.066}, "iao_charge": 1.14, "iao_charge_in_the_clean_stack": 1.12}, {"atom": "O129", "bonds_angstrom": {"Al171": 1.802, "Al153": 1.885, "Ga54": 1.994}, "bond_angles_degrees": [84.8, 111.7, 133.8], "iao_charge": -0.83, "iao_charge_in_the_clean_stack": -0.79}, {"atom": "Ga48", "bonds_angstrom": {"O109": 1.844, "O150": 1.896, "O105": 1.906, "O114": 1.938, "O130": 2.158}, "iao_charge": 1.16, "iao_charge_in_the_clean_stack": 1.12}, {"atom": "Ga54", "bonds_angstrom": {"O98": 1.899, "O140": 1.935, "O114": 1.941, "O112": 1.993, "O129": 1.994}, "iao_charge": 1.14, "iao_charge_in_the_clean_stack": 1.12}, {"atom": "O132", "bonds_angstrom": {"Al153": 1.813, "Ga59": 1.885, "Ga53": 2.1}, "bond_angles_degrees": [88.3, 122.3, 147.1], "iao_charge": -0.81, "iao_charge_in_the_clean_stack": -0.77}, {"atom": "Al151", "bonds_angstrom": {"O229": 1.72, "O208": 1.775, "O218": 1.776, "O257": 1.802}, "bond_angles_degrees": [92.0, 101.9, 111.2, 113.7, 116.6, 118.5], "iao_charge": 1.38, "iao_charge_in_the_clean_stack": 1.33}, {"atom": "O259", "bonds_angstrom": {"Al162": 1.818, "Al168": 1.898, "Al164": 1.959}, "bond_angles_degrees": [93.6, 126.1, 136.2], "iao_charge": -0.89, "iao_charge_in_the_clean_stack": -0.92}], "new_bonds_angstrom": {"O129–Al153": 1.89, "O132–Al153": 1.81, "Al161–N271": 2.07, "Al162–O259": 1.82, "Al165–O232": 1.84, "O201–N271": 1.24, "O211–N271": 1.23}, "broken_bonds_angstrom": {"Ga47–O129": 2.46, "Ga48–O129": 2.84, "Ga54–O132": 2.69, "Al151–O259": 2.93, "Al152–O211": 3.1, "Al152–O233": 2.54, "Al162–O211": 3.18, "Al165–O201": 2.57, "Al179–O261": 2.41, "Al196–O201": 3.46}, "largest_move_of_a_host_atom_angstrom": {"within 5 Å": 1.57, "beyond": 0.85}, "localised_orbitals": [{"eV": 1.75, "spin": "both", "filling": 0.0, "share_on_the_near_atoms": 0.97, "largest_shares": {"N271": 0.45, "O211": 0.24, "O201": 0.2}}], "included_correction_for_periodic_images_eV": 2.22}, {"charge": "+4", "net_spin_moment_mu_B": 1, "atoms": [{"atom": "N271", "bonds_angstrom": {"O211": 1.296, "O255": 1.409, "Al153": 2.158}, "bond_angles_degrees": [107.4, 111.6, 134.7], "iao_charge": 0.17}, {"atom": "Al151", "bonds_angstrom": {"O229": 1.73, "O218": 1.772, "O208": 1.779, "O257": 1.797}, "bond_angles_degrees": [91.4, 101.5, 111.9, 112.4, 117.6, 118.3], "iao_charge": 1.38, "iao_charge_in_the_clean_stack": 1.33}, {"atom": "O259", "bonds_angstrom": {"Al162": 1.854, "Al168": 1.864, "Al164": 1.928}, "bond_angles_degrees": [91.6, 126.4, 133.5], "iao_charge": -0.89, "iao_charge_in_the_clean_stack": -0.92}, {"atom": "Al152", "bonds_angstrom": {"O261": 1.756, "O266": 1.802, "O255": 1.851, "O217": 1.895, "O233": 2.089}, "iao_charge": 1.3, "iao_charge_in_the_clean_stack": 1.26}, {"atom": "O211", "bonds_angstrom": {"N271": 1.296, "Al181": 1.922}, "bond_angles_degrees": [132.0], "iao_charge": -0.41, "iao_charge_in_the_clean_stack": -0.87}, {"atom": "Al153", "bonds_angstrom": {"O201": 1.762, "O121": 1.801, "O131": 1.857, "O132": 1.914, "N271": 2.158}, "iao_charge": 1.25, "iao_charge_in_the_clean_stack": 1.34}, {"atom": "O255", "bonds_angstrom": {"N271": 1.409, "Al152": 1.851, "Al171": 1.945}, "bond_angles_degrees": [111.9, 117.3, 130.3], "iao_charge": -0.49, "iao_charge_in_the_clean_stack": -0.88}, {"atom": "Al162", "bonds_angstrom": {"O259": 1.854, "O230": 1.885, "O231": 1.9, "O262": 1.906, "O270": 1.908}, "iao_charge": 1.33, "iao_charge_in_the_clean_stack": 1.34}], "new_bonds_angstrom": {"O131–Al153": 1.86, "O132–Al153": 1.91, "O136–Al161": 1.99, "Al153–N271": 2.16, "Al162–O259": 1.85, "Al165–O232": 2.17, "O211–N271": 1.3, "O255–N271": 1.41}, "broken_bonds_angstrom": {"Al151–O259": 2.83, "Al152–O211": 2.87, "Al153–O255": 2.91, "Al162–O211": 2.98}, "largest_move_of_a_host_atom_angstrom": {"within 5 Å": 1.5, "beyond": 0.76}, "hirshfeld_spins": {"N271": 0.59, "O211": 0.2, "O255": 0.11}, "hyperfine_couplings_MHz": [{"atom": "N271", "isotope": "N-14", "isotropic": 50.7, "principal_values": [8.2, 9.7, 134.4]}, {"atom": "O211", "isotope": "O-17", "isotropic": -23.0, "principal_values": [-94.7, 11.4, 14.4]}, {"atom": "Al181", "isotope": "Al-27", "isotropic": 56.0, "principal_values": [51.9, 52.1, 64.0]}, {"atom": "O255", "isotope": "O-17", "isotropic": -12.1, "principal_values": [-49.9, 5.8, 7.7]}], "localised_orbitals": [{"eV": -0.13, "spin": "up", "filling": 1.0, "share_on_the_near_atoms": 0.94, "largest_shares": {"N271": 0.43, "O211": 0.24, "O255": 0.14}}, {"eV": 3.63, "spin": "down", "filling": 0.0, "share_on_the_near_atoms": 0.96, "largest_shares": {"N271": 0.56, "O211": 0.18, "O255": 0.1}}], "included_correction_for_periodic_images_eV": 1.66}, {"charge": "+3", "net_spin_moment_mu_B": 0, "atoms": [{"atom": "N271", "bonds_angstrom": {"O211": 1.226, "Al153": 1.997, "Al161": 2.023}, "bond_angles_degrees": [106.5, 121.2, 131.6], "iao_charge": -0.08}, {"atom": "Al151", "bonds_angstrom": {"O229": 1.728, "O218": 1.775, "O208": 1.778, "O257": 1.8}, "bond_angles_degrees": [91.5, 101.8, 111.5, 112.7, 117.6, 118.1], "iao_charge": 1.38, "iao_charge_in_the_clean_stack": 1.33}, {"atom": "O259", "bonds_angstrom": {"Al162": 1.837, "Al168": 1.872, "Al164": 1.959}, "bond_angles_degrees": [90.5, 126.9, 134.2], "iao_charge": -0.89, "iao_charge_in_the_clean_stack": -0.92}, {"atom": "Al152", "bonds_angstrom": {"O261": 1.808, "O266": 1.841, "O255": 1.86, "O217": 1.932, "O233": 1.946}, "iao_charge": 1.31, "iao_charge_in_the_clean_stack": 1.26}, {"atom": "O211", "bonds_angstrom": {"N271": 1.226, "Al181": 1.863}, "bond_angles_degrees": [120.1], "iao_charge": -0.17, "iao_charge_in_the_clean_stack": -0.87}, {"atom": "Al154", "bonds_angstrom": {"O251": 1.749, "O224": 1.783, "O226": 1.803, "O240": 1.828}, "bond_angles_degrees": [96.5, 99.1, 99.2, 105.1, 126.4, 134.8], "iao_charge": 1.34, "iao_charge_in_the_clean_stack": 1.33}, {"atom": "O210", "bonds_angstrom": {"Al181": 1.706, "Al186": 1.777, "Al179": 1.951}, "bond_angles_degrees": [93.1, 116.3, 144.4], "iao_charge": -0.89, "iao_charge_in_the_clean_stack": -0.87}, {"atom": "Al162", "bonds_angstrom": {"O259": 1.837, "O230": 1.862, "O262": 1.887, "O231": 1.914, "O270": 1.919}, "iao_charge": 1.33, "iao_charge_in_the_clean_stack": 1.34}], "new_bonds_angstrom": {"Al153–N271": 2.0, "Al161–N271": 2.02, "Al162–O259": 1.84, "O211–N271": 1.23}, "broken_bonds_angstrom": {"Al151–O259": 2.82, "Al152–O211": 3.02, "Al154–O210": 2.53, "Al162–O211": 3.33, "Al181–O233": 2.81, "Al193–O261": 2.49}, "largest_move_of_a_host_atom_angstrom": {"within 5 Å": 1.5, "beyond": 0.75}, "localised_orbitals": [{"eV": 1.33, "spin": "down", "filling": 0.0, "share_on_the_near_atoms": 0.97, "largest_shares": {"N271": 0.49, "O211": 0.32}}, {"eV": 1.44, "spin": "up", "filling": 0.0, "share_on_the_near_atoms": 0.97, "largest_shares": {"N271": 0.55, "O211": 0.27}}], "included_correction_for_periodic_images_eV": 0.95}, {"charge": "+2", "net_spin_moment_mu_B": 1, "atoms": [{"atom": "N271", "bonds_angstrom": {"O211": 1.34, "Al153": 1.895, "Al161": 1.925}, "bond_angles_degrees": [103.9, 121.7, 131.9], "iao_charge": -0.37}, {"atom": "O211", "bonds_angstrom": {"N271": 1.34, "Al181": 1.78}, "bond_angles_degrees": [106.9], "iao_charge": -0.41, "iao_charge_in_the_clean_stack": -0.87}, {"atom": "Al151", "bonds_angstrom": {"O229": 1.732, "O218": 1.774, "O208": 1.78, "O257": 1.797}, "bond_angles_degrees": [91.2, 101.7, 111.2, 113.0, 117.5, 118.2], "iao_charge": 1.37, "iao_charge_in_the_clean_stack": 1.33}, {"atom": "O259", "bonds_angstrom": {"Al162": 1.864, "Al168": 1.864, "Al164": 1.954}, "bond_angles_degrees": [90.2, 127.1, 134.4], "iao_charge": -0.89, "iao_charge_in_the_clean_stack": -0.92}, {"atom": "Al152", "bonds_angstrom": {"O261": 1.803, "O255": 1.843, "O266": 1.851, "O233": 1.933, "O217": 1.958}, "iao_charge": 1.31, "iao_charge_in_the_clean_stack": 1.26}, {"atom": "Al162", "bonds_angstrom": {"O230": 1.863, "O259": 1.864, "O262": 1.886, "O231": 1.911, "O270": 1.917}, "iao_charge": 1.33, "iao_charge_in_the_clean_stack": 1.34}, {"atom": "Al181", "bonds_angstrom": {"O210": 1.737, "O250": 1.746, "O240": 1.757, "O211": 1.78}, "bond_angles_degrees": [96.9, 97.8, 101.3, 115.3, 115.8, 129.1], "iao_charge": 1.37, "iao_charge_in_the_clean_stack": 1.28}, {"atom": "O233", "bonds_angstrom": {"Ga56": 1.818, "Al179": 1.828, "Al152": 1.933}, "bond_angles_degrees": [102.3, 122.1, 122.1], "iao_charge": -0.84, "iao_charge_in_the_clean_stack": -0.81}], "new_bonds_angstrom": {"Al153–N271": 1.89, "Al161–N271": 1.93, "Al162–O259": 1.86, "O211–N271": 1.34}, "broken_bonds_angstrom": {"Al151–O259": 2.82, "Al152–O211": 2.98, "Al162–O211": 3.01, "Al181–O233": 2.77, "Al193–O261": 2.55}, "largest_move_of_a_host_atom_angstrom": {"within 5 Å": 1.29, "beyond": 0.76}, "hirshfeld_spins": {"N271": 0.57, "O211": 0.27}, "hyperfine_couplings_MHz": [{"atom": "O211", "isotope": "O-17", "isotropic": -30.2, "principal_values": [-131.8, 19.2, 21.9]}, {"atom": "N271", "isotope": "N-14", "isotropic": 31.0, "principal_values": [-5.2, -3.7, 101.9]}, {"atom": "Al153", "isotope": "Al-27", "isotropic": -25.6, "principal_values": [-26.7, -26.0, -24.0]}, {"atom": "Al161", "isotope": "Al-27", "isotropic": -21.8, "principal_values": [-23.9, -22.9, -18.7]}], "localised_orbitals": [{"eV": -0.06, "spin": "up", "filling": 1.0, "share_on_the_near_atoms": 0.92, "largest_shares": {"N271": 0.42, "O211": 0.3}}, {"eV": 3.56, "spin": "down", "filling": 0.0, "share_on_the_near_atoms": 0.96, "largest_shares": {"N271": 0.55, "O211": 0.25}}], "included_correction_for_periodic_images_eV": 0.43}, {"charge": "+1", "net_spin_moment_mu_B": 0, "atoms": [{"atom": "N271", "bonds_angstrom": {"O211": 1.543, "Al153": 1.871, "Al161": 1.947, "Al181": 1.972}, "bond_angles_degrees": [63.1, 95.0, 107.4, 112.8, 134.2, 138.1], "iao_charge": -0.67}, {"atom": "Al152", "bonds_angstrom": {"O261": 1.794, "O255": 1.825, "O266": 1.849, "O217": 1.934, "O233": 2.039}, "iao_charge": 1.31, "iao_charge_in_the_clean_stack": 1.26}, {"atom": "O211", "bonds_angstrom": {"N271": 1.543, "Al181": 1.875, "Al162": 1.899}, "bond_angles_degrees": [69.7, 132.5, 143.4], "iao_charge": -0.55, "iao_charge_in_the_clean_stack": -0.87}, {"atom": "Al193", "bonds_angstrom": {"O246": 1.861, "O264": 1.867, "O221": 1.876, "O232": 1.925, "O266": 2.038}, "iao_charge": 1.31, "iao_charge_in_the_clean_stack": 1.28}, {"atom": "O261", "bonds_angstrom": {"Al152": 1.794, "Al175": 1.804, "Al179": 2.119}, "bond_angles_degrees": [99.9, 110.5, 136.9], "iao_charge": -0.87, "iao_charge_in_the_clean_stack": -0.85}], "new_bonds_angstrom": {"Al153–N271": 1.87, "Al161–N271": 1.95, "Al181–N271": 1.97, "O211–N271": 1.54}, "broken_bonds_angstrom": {"Al152–O211": 2.85, "Al193–O261": 2.54}, "largest_move_of_a_host_atom_angstrom": {"within 5 Å": 0.94, "beyond": 0.13}, "localised_orbitals": [{"eV": 0.24, "spin": "both", "filling": 1.0, "share_on_the_near_atoms": 0.9, "largest_shares": {"N271": 0.46, "O211": 0.22}}], "included_correction_for_periodic_images_eV": 0.09}, {"charge": "0", "net_spin_moment_mu_B": 1, "atoms": [{"atom": "N271", "bonds_angstrom": {"Al161": 1.874, "Al153": 1.889, "Al181": 1.979}, "bond_angles_degrees": [116.2, 119.9, 123.7], "iao_charge": -0.73}], "new_bonds_angstrom": {"Al153–N271": 1.89, "Al161–N271": 1.87, "Al181–N271": 1.98}, "largest_move_of_a_host_atom_angstrom": {"within 5 Å": 0.09, "beyond": 0.03}, "hirshfeld_spins": {"N271": 0.76}, "hyperfine_couplings_MHz": [{"atom": "N271", "isotope": "N-14", "isotropic": 25.2, "principal_values": [-14.9, -14.6, 105.1]}, {"atom": "Al153", "isotope": "Al-27", "isotropic": -37.0, "principal_values": [-38.4, -36.6, -35.9]}, {"atom": "Al161", "isotope": "Al-27", "isotropic": -35.4, "principal_values": [-36.9, -35.2, -34.1]}, {"atom": "Al181", "isotope": "Al-27", "isotropic": -30.0, "principal_values": [-30.9, -30.5, -28.5]}], "localised_orbitals": [{"eV": 3.89, "spin": "down", "filling": 0.0, "share_on_the_near_atoms": 0.96, "largest_shares": {"N271": 0.71}}], "included_correction_for_periodic_images_eV": 0.0, "near_atoms_angstrom": {"N271": [0.0, 0.0, 0.0], "Al161": [0.6, 1.71, -0.49], "Al153": [-1.74, -0.47, -0.57], "Al181": [1.13, -1.14, 1.16], "O211": [-0.57, -1.64, 2.05], "O144": [1.12, -1.22, -2.17], "O125": [0.56, 1.6, -2.32], "O250": [1.96, 0.32, 2.13], "O221": [-0.54, 2.87, 0.23], "O121": [-1.66, -0.55, -2.36], "O233": [0.53, -2.89, 0.12], "O240": [2.8, -0.95, 0.16], "O201": [-2.92, 0.69, 0.13], "O231": [-1.58, 1.38, 2.27], "O255": [-2.28, -2.1, -0.07], "O256": [2.23, 2.15, 0.04], "Al165": [-2.11, 2.23, 0.82]}}, {"charge": "−1", "net_spin_moment_mu_B": 0, "atoms": [{"atom": "N271", "bonds_angstrom": {"Al161": 1.795, "Al153": 1.797, "Al181": 1.859}, "bond_angles_degrees": [116.0, 117.8, 126.0], "iao_charge": -1.15}], "new_bonds_angstrom": {"Al153–N271": 1.8, "Al161–N271": 1.79, "Al175–O211": 2.05, "Al181–N271": 1.86}, "largest_move_of_a_host_atom_angstrom": {"within 5 Å": 0.29, "beyond": 0.08}, "localised_orbitals": [{"eV": 0.76, "spin": "both", "filling": 1.0, "share_on_the_near_atoms": 0.65, "largest_shares": {"N271": 0.33, "O211": 0.09, "O234": 0.08, "O221": 0.06}}, {"eV": 2.37, "spin": "both", "filling": 1.0, "share_on_the_near_atoms": 0.96, "largest_shares": {"N271": 0.7}}], "included_correction_for_periodic_images_eV": 0.11}], "higher_forms_with_the_passivant": {"charge +5": {"HSE06": [{"eV_higher": 0.46, "net_spin_moment_mu_B": 0, "new_bonds_angstrom": {"O131–Al153": 1.83, "O132–Al153": 1.83, "O136–Al161": 1.97, "Al153–N271": 2.24, "Al162–O259": 1.82, "Al165–O232": 2.18, "O211–N271": 1.19, "O255–N271": 1.32}, "broken_bonds_angstrom": {"Ga53–O131": 2.32, "Al151–O259": 2.83, "Al152–O211": 2.99, "Al152–O233": 2.57, "Al153–O255": 3.12, "Al162–O211": 3.1, "Al181–O211": 2.42, "Al193–O261": 2.64}}], "r²SCAN": [{"eV_higher": 0.26, "net_spin_moment_mu_B": 0, "new_bonds_angstrom": {"O131–Al153": 1.83, "O132–Al153": 1.84, "O136–Al161": 2.0, "Al153–N271": 2.17, "Al162–O259": 1.83, "Al165–O232": 2.14, "O211–N271": 1.21, "O255–N271": 1.34}, "broken_bonds_angstrom": {"Ga53–O131": 2.35, "Al151–O259": 2.83, "Al152–O211": 3.04, "Al153–O255": 3.03, "Al162–O211": 3.15}}]}, "charge +3": {"HSE06": [{"eV_higher": 0.22, "net_spin_moment_mu_B": 2, "new_bonds_angstrom": {"Al153–N271": 2.05, "Al161–N271": 2.09, "Al162–O259": 1.84, "O211–N271": 1.23}, "broken_bonds_angstrom": {"Al151–O259": 2.83, "Al152–O211": 3.23, "Al154–O210": 2.54, "Al162–O211": 3.1, "Al181–O233": 2.64}}], "r²SCAN": [{"eV_higher": 0.05, "net_spin_moment_mu_B": 0, "new_bonds_angstrom": {"Al153–N271": 1.96, "Al161–N271": 1.99, "Al162–O259": 1.84, "O211–N271": 1.26}, "broken_bonds_angstrom": {"Al151–O259": 2.82, "Al152–O211": 2.97, "Al154–O210": 2.51, "Al162–O211": 3.28, "Al181–O233": 2.79, "Al193–O261": 2.47}}, {"eV_higher": 1.64, "net_spin_moment_mu_B": 0, "new_bonds_angstrom": {"Al153–N271": 2.01, "Al161–N271": 1.94, "Al166–O258": 1.92, "O250–N271": 1.25}, "broken_bonds_angstrom": {"Al166–O250": 4.05, "Al191–O250": 3.32}}, {"eV_higher": 2.12, "net_spin_moment_mu_B": 0, "new_bonds_angstrom": {"O131–Al153": 1.97, "O132–Al153": 2.16, "O136–Al161": 2.0, "Al153–N271": 1.99, "Al162–O259": 1.86, "O211–N271": 1.26}, "broken_bonds_angstrom": {"Al151–O259": 2.8, "Al152–O211": 3.28, "Al153–O255": 2.61, "Al162–O211": 3.12}}]}, "charge +2": {"r²SCAN": [{"eV_higher": 0.62, "net_spin_moment_mu_B": 1, "new_bonds_angstrom": {"Al153–O211": 1.79, "Al161–N271": 1.89, "Al162–O259": 1.87, "Al181–N271": 1.84, "O211–N271": 1.34}, "broken_bonds_angstrom": {"Al151–O259": 2.85, "Al152–O211": 3.05, "Al154–O210": 2.46, "Al162–O211": 3.05, "Al181–O211": 2.61, "Al181–O233": 2.77, "Al193–O261": 2.56}}, {"eV_higher": 1.68, "net_spin_moment_mu_B": 1, "new_bonds_angstrom": {"Al153–N271": 1.92, "Al161–N271": 1.87, "Al166–O258": 1.92, "O250–N271": 1.37}, "broken_bonds_angstrom": {"Al166–O250": 3.76, "Al191–O250": 3.33}}]}, "charge +1": {"r²SCAN": [{"eV_higher": 0.19, "net_spin_moment_mu_B": 0, "new_bonds_angstrom": {"Al153–N271": 1.86, "Al161–N271": 1.93, "Al162–O259": 2.06, "Al181–N271": 1.95, "O211–N271": 1.6}, "broken_bonds_angstrom": {"Al151–O259": 2.86, "Al152–O211": 2.84, "Al193–O261": 2.43}}, {"eV_higher": 1.95, "net_spin_moment_mu_B": 0, "new_bonds_angstrom": {"Al153–N271": 1.9, "Al161–N271": 1.83, "Al166–O258": 1.93, "Al181–N271": 1.94, "O250–N271": 1.59}, "broken_bonds_angstrom": {"Al166–O250": 3.44, "Al191–O250": 3.28}}]}, "charge 0": {"r²SCAN": [{"eV_higher": 1.17, "net_spin_moment_mu_B": 1, "new_bonds_angstrom": {"Al153–N271": 1.88, "Al161–O250": 2.02, "Al161–N271": 1.87, "Al181–N271": 1.93}, "broken_bonds_angstrom": {"O125–Al161": 3.07}}]}}, "run_times": ["r²SCAN relaxation in our DFT code, 35 runs (269 to 270 atoms): 55 to 1,038 s each on 16 vCPUs (AMD EPYC, AMD EPYC 9755, Intel Xeon, Intel Xeon 6975P-C).", "search of the defect's forms with the learned potential PET-MAD, 4 runs (269 to 270 atoms): 163 to 617 s each on 16 vCPUs (AMD EPYC, Intel Xeon).", "r²SCAN single point with a search for lower states in our DFT code, 9 runs (269 to 270 atoms): 108 to 4,597 s each on 16 vCPUs (AMD EPYC, Intel Xeon).", "r²SCAN rough single points on the proposed forms in our DFT code, 7 runs (269 to 270 atoms): 86 to 317 s each on 16 vCPUs (AMD EPYC, Intel Xeon, Intel Xeon 6975P-C, Intel Xeon Platinum 8375C).", "relaxations with a learned potential, and not DFT, 16 runs (269 to 270 atoms): 8 to 22 s each on one shared H100.", "HSE06 relaxation in our DFT code, 9 runs (269 to 270 atoms): 237 to 790 s each on 16 vCPUs (AMD EPYC, AMD EPYC 9755, Intel Xeon, Intel Xeon 6975P-C).", "HSE06 single point with a search for lower states in our DFT code, 4 runs (269 to 270 atoms): 558 to 1,312 s each on 32 vCPUs (AMD EPYC, Intel Xeon).", "r²SCAN relaxation in our DFT code, 9 runs (270 atoms): 14 to 21 s each on one H100.", "HSE06 single point with a search for lower states in our DFT code, 8 runs (270 atoms): 36 to 95 s each on one H100.", "HSE06 relaxation in our DFT code, 4 runs (270 atoms): 20 to 35 s each on one H100.", "r²SCAN single point with a search for lower states in our DFT code, 3 runs (270 atoms): 12 to 17 s each on one H100.", "HISS single point with a search for lower states in our DFT code, 8 runs (269 to 270 atoms): 679 to 2,542 s each on 32 vCPUs (AMD EPYC, AMD EPYC 9755, Intel Xeon).", "TASK single point with a search for lower states in our DFT code, 9 runs (269 to 270 atoms): 107 to 388 s each on 16 vCPUs (AMD EPYC, AMD EPYC 9755, Intel Xeon).", "HISS single point with a search for lower states in our DFT code, 3 runs (270 atoms): 50 to 53 s each on one H100.", "TASK single point with a search for lower states in our DFT code, 2 runs (270 atoms): 12 to 14 s each on one H100."]}